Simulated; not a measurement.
{"formula": "Mg2AuGa8", "space_group": "P4/mmm", "property": "plasma frequency and Fermi velocity", "method": {"name": "r²SCAN", "program": "The DFT code and BoltzTraP2 26.3.1", "known_error": "In our tests on 28 metals, its plasma frequencies missed the measured ones by 13% in the median and were mostly too high, most of all in the magnets Fe and FeSn, at 1.7 and 2.6 times the measured."}, "notes": ["BoltzTraP2 interpolated the bands from 4496 irreducible k-points. The sums over the Fermi surface are at 300 K, without spin–orbit coupling. The plasma frequency is Drude's, unscreened. All electrons are taken to have one mean free path λ, which isn't calculated. Correlations that make electrons heavier are left out."], "values": {"plasma_frequency_eV": 7.53, "rms_fermi_velocity_1e5_m_per_s": 10.5, "resistivity_times_mean_free_path_1e-16_ohm_m2": 9.63, "lowest_plasma_frequency_eV": 6.76, "highest_plasma_frequency_eV": 7.88, "resistivity_times_mean_free_path_along_best_axis_1e-16_ohm_m2": 8.97, "resistivity_times_mean_free_path_along_worst_axis_1e-16_ohm_m2": 11.3}, "structure": {"cell": {"a": 4.183, "c": 11.449}, "sites": [["Mg", "2g", 0, 0, 0.3268], ["Au", "1a", 0, 0, 0], ["Ga", "2e", 0, 0.5, 0.5], ["Ga", "2h", 0.5, 0.5, 0.3071], ["Ga", "4i", 0, 0.5, 0.1431]], "relaxed_in": "r²SCAN", "starting_structure": "a calculated one from the Alexandria database"}, "ground_state": {"method": "r²SCAN", "program": "dft", "energy_above_hull_meV_per_atom": 119, "magnetic_order": "none"}, "notes_on_the_results": {"notes": ["The plasma frequency is 7.88 eV in the ab plane and 6.76 along c, with a root mean square of 7.53. On their own k-mesh, these sums have 0.36 states per eV and atom at the Fermi level.", "The resistivity times λ is 8.97 × 10⁻¹⁶ Ω m² in the ab plane and 11.3 along c, with a harmonic mean of 9.63."]}, "run_times": {"this_property": ["r²SCAN single point with band energies (11 atoms, 256 k-points, bands at 50 k-points): 18 s on 4 vCPUs (AMD EPYC).", "r²SCAN single point with band energies, 12 runs (11 atoms, 256 k-points): from 8 s (bands at 105 k-points) to 45 s (bands at 1,632 k-points) on 16 vCPUs (AMD EPYC), summing to 4.6 min.", "BoltzTraP2, band interpolation and Boltzmann transport, 5 runs (11 atoms): from 17 s (8 bands, 50 irreducible k-points) to 35 s (8 bands, 1,632 irreducible k-points) on 4 vCPUs (AMD EPYC), summing to 1.8 min.", "BoltzTraP2, band interpolation and Boltzmann transport (11 atoms, 8 bands, 4,496 irreducible k-points): 2.2 min on 32 vCPUs (AMD EPYC).", "Together these used 2.5 vCPU-hours."]}}